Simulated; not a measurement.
{"formula": "Ba2Au7In", "space_group": "P-4m2", "property": "Bader charges", "method": {"name": "r²SCAN, with Bader's analysis of the density", "program": "our DFT code", "known_error": "In our tests on over 100 crystals, our DFT code's and VASP's mean charges of an element differed by 0.01 e in the median, and by about 0.3 e at most, in perchlorates, where our DFT code's match a calculation with all the electrons."}, "notes": ["Sites are numbered by element in the order of the structure's list, and are given only where an element's atoms differ by 0.05 e or more.", "A Bader charge is not an oxidation state: in a salt it's usually smaller, and in an alloy it also counts how the atoms share the space.", "Our own script averages the atoms' charges, and gives any maximum of the density on a bond between two like atoms of a non-metal or metalloid to those atoms.", "Electrons between the atoms, as in an electride, count as an atom's unless the density has a maximum there.", "The values leave out spin–orbit coupling."], "structure": {"cell": {"a": 4.552, "c": 11.951}, "sites": [["Ba", "2g", 0, 0.5, 0.2357], ["Au", "1a", 0, 0, 0], ["Au", "1b", 0.5, 0.5, 0], ["Au", "1c", 0.5, 0.5, 0.5], ["Au", "2g", 0, 0.5, 0.6381], ["Au", "2g", 0, 0.5, 0.8634], ["In", "1d", 0, 0, 0.5]], "relaxed_in": "r²SCAN", "starting_structure": "a calculated one from the Alexandria database"}, "values": {"mean_charges_e": {"Ba": 1.4, "Au": -0.48, "In": 0.57}, "charges_of_unlike_sites_e": {"Au1": -0.33, "Au2": -0.31, "Au3": -0.45, "Au4": -0.68, "Au5": -0.46}, "mean_basin_volumes_Å3": {"Ba": 26.1, "Au": 24.8, "In": 21.6}}, "ground_state": {"method": "r²SCAN", "program": "our DFT code", "energy_above_hull_meV_per_atom": 36, "magnetic_order": "none"}, "run_times": {"this_property": ["Our DFT code, r²SCAN single point with Bader charges (10 atoms, 384 k-points): 99 s on 4 vCPUs (Intel Xeon)."]}}